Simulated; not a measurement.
{"formula": "HoNiSb2", "space_group": "P4/nmm", "property": "orbital make-up of the electronic states", "method": {"name": "r²SCAN, with Löwdin's projections of the states", "program": "our DFT code", "known_error": "In our tests on 61 crystals, our DFT code and VASP agreed within 0.05 eV on a centre and 1 point on a share nine times in ten, but another choice of orbitals often changes a share by 10 to 60% of itself, and typically moves a centre by 0.1 eV, or by 0.3 for an early metal's d and 0.7 for a metal's p."}, "notes": ["Our DFT code projects the states on free atoms' orbitals, made orthogonal by Löwdin's method, and our own script averages over energy, so counts and shares are approximate.", "A shell's centre is the mean energy of the middle 80% of its filled states, over all its element's atoms, and its marks are the means around their 10% and 90% points. Its count includes its share of the bonds, so a formally empty shell has one too.", "Energies are from the Fermi level, and states are counted down to −12 eV, or −17 for Ho 5d, Sb 5s and Sb 5p. A shell may have gaps between its marks, so its centre is a mean and needn't be a level. Weight in a distant band can pull a mark far out, and the centre too.", "Densities of states are of both spins, and are converged to about 5%, except beside narrow peaks and in dips. Those at the Fermi level are averaged over about 0.1 eV, so beside a steep edge they take in its tail.", "The rest of the states lies in shells that aren't named, such as most elements' outer s, or in no orbital, as between the atoms. Most metals' empty p shells aren't projected on, so their neighbours' counts and shares take in part of that weight.", "The d shell of Ho is wide enough to take in part of the neighbours' states, so its weight in the filled states and at the Fermi level can be too high.", "These states are calculated without spin–orbit coupling, which would split Sb 5p.", "The remaining notes are on the crystal's structure and ground state.", "Ho is calculated as trivalent, with its 4f electrons held in the core, so their moment and levels are left out. Its PAW file is pslibrary's, regenerated with an added f projector that was set by agreement with VASP.", "The ground state's values with spin–orbit coupling are our DFT code's without it, plus the changes that VASP finds in r²SCAN, since our DFT code can't add it with our PAW files that hold 4f electrons in the core."], "values": {"filled_shells": {"Ho 5d": {"electrons_per_atom": 2.3, "centre_eV": -2.95, "lower_mark_eV": null, "upper_mark_eV": -0.5}, "Ni 3d": {"electrons_per_atom": 9.0, "centre_eV": -1.85, "lower_mark_eV": -3.4, "upper_mark_eV": -0.7}, "Sb 5s": {"electrons_per_atom": 1.6, "centre_eV": -9.79, "lower_mark_eV": -11.5, "upper_mark_eV": -4.9}, "Sb 5p": {"electrons_per_atom": 3.5, "centre_eV": -3.43, "lower_mark_eV": -6.2, "upper_mark_eV": -1.0}}, "states_at_the_fermi_level_per_eV_per_atom": 0.53, "mean_states_per_eV_per_atom_in_ranges_from_the_fermi_level": {"−1.5 to 0 eV": 0.77, "−0.3 to 0 eV": 0.65, "0 to 0.3 eV": 0.41, "0 to 1.5 eV": 0.3}, "shares_at_the_fermi_level_percent": {"Ni 3d": 36, "Sb 5p": 34, "Ho 5d": 23, "Sb 5s": 3, "the rest": 4}, "states_at_the_fermi_level_per_eV_per_atom_of_its_element": {"Ho 5d": 0.49, "Ni 3d": 0.76, "Sb 5s": 0.031, "Sb 5p": 0.37}}, "structure": {"origin_choice": 2, "cell": {"a": 4.326, "c": 9.349}, "sites": [["Ho", "2c", 0.25, 0.25, 0.2379], ["Ni", "2a", 0.75, 0.25, 0], ["Sb", "2b", 0.75, 0.25, 0.5], ["Sb", "2c", 0.25, 0.25, 0.8604]], "relaxed_in": "r²SCAN", "starting_structure": "a calculated one from the Materials Project"}, "ground_state": {"method": "r²SCAN", "program": "our DFT code", "energy_above_hull_meV_per_atom": 66, "magnetic_order_without_4f_moments": "none"}, "notes_on_the_results": {"notes": ["Part of Ho 5d lies far down, among the s bands, which pull its lower mark down to −8.6 eV, so that isn't given as a value.", "Within 1.5 eV of the Fermi level the density of states, per eV and atom and averaged over about 0.1 eV, is highest (1.66) at the lower end of that range. Within 1.5 eV of the Fermi level it is lowest (0.20) at +1.15 eV."]}, "run_times": {"this_property": ["Our DFT code, r²SCAN single point with density of states (8 atoms, 256 k-points, 1,575-point k-mesh for the density of states): 41 s on 4 vCPUs (AMD EPYC)."]}}